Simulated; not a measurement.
{"formula": "RbMnO4", "space_group": "Pnma", "property": "effective masses", "method": {"name": "r²SCAN without spin–orbit coupling or phonons, as the bare bands' conductivity masses, averaged over each edge's carriers at 300 K", "program": "The DFT code and BoltzTraP2 26.3.1"}, "notes": ["A carrier's mass is the harmonic mean over directions.", "The distance to the next band is the least at one k-point, among the states within 0.1 eV of the edge.", "A density-of-states mass gives the effective density of states at 300 K, and can lie under the conductivity mass where a band isn't parabolic.", "Values are capped at 50 mₑ. A heavier mass is only rough, and the interpolation's noise can make it far too light.", "Coordinates of k are in the reciprocal axes of the conventional cell.", "The remaining notes are on the crystal's structure and ground state.", "The gap in r²SCAN is typically 20 to 30% too narrow, by our tests."], "caution": "Some of these results are doubtful; see the notes after them.", "structure": {"cell": {"a": 9.574, "b": 5.62, "c": 7.626}, "sites": [["Rb", "4c", 0.1904, 0.25, 0.1513], ["Mn", "4c", 0.0467, 0.25, 0.7058], ["O", "4c", 0.1427, 0.25, 0.5354], ["O", "4c", 0.3855, 0.25, 0.8469], ["O", "8d", 0.0795, 0.0185, 0.8203]], "relaxed_in": "r²SCAN", "starting_structure": "a measured one from the Crystallography Open Database"}, "values": {"electron_mass_mₑ": 6.3, "electron_masses_by_direction_mₑ": {"along a": 4.5, "along b": 7.0, "along c": 9.1}, "electron_density_of_states_mass_mₑ": 5.6, "effective_density_of_conduction_states_at_300_K_per_cm3": 3.4e+20, "conduction_bottom_at": "Γ", "distance_to_the_next_conduction_band_eV": 0.0, "hole_mass_mₑ": 7.8, "hole_masses_by_direction_mₑ": {"along b": 4.0, "along c": 8.5, "along a": "over 50"}, "hole_density_of_states_mass_mₑ": 12, "effective_density_of_valence_states_at_300_K_per_cm3": 1e+21, "valence_top_at": "zone-boundary point k = (0, 0, 0.5)", "distance_to_the_next_valence_band_eV": 0.0}, "ground_state": {"method": "r²SCAN", "program": "dft", "energy_above_hull_meV_per_atom": 12, "magnetic_order": "none"}, "notes_on_the_results": {"notes": ["Holes, whose edge lies at the zone-boundary point k = (0, 0, 0.5): 3.96 mₑ along b, 8.48 along c and 71 along a, with a harmonic mean of 7.80. Their density-of-states mass, with all bands and valleys, is 11.7 mₑ. Two bands meet at the edge."], "on_the_method": {"known_error": "We have no test on bands as narrow as its electrons' and holes', whose masses depend strongly on the functional, and whose real carriers often hop as small polarons."}}, "run_times": {"this_property": ["r²SCAN single point with band energies, 5 runs (24 atoms, 24 k-points): from 13 s (bands at 30 k-points) to 32 s (bands at 320 k-points) on 16 vCPUs (AMD EPYC), summing to 1.9 min.", "r²SCAN single point with band energies (24 atoms, 24 k-points, bands at 1 k-point): 11 s on 4 vCPUs (AMD EPYC).", "BoltzTraP2, band interpolation and Boltzmann transport (24 atoms, 20 bands, 303 irreducible k-points): 7 s on 4 vCPUs (Intel Xeon).", "Together these used 31 vCPU-minutes."]}}